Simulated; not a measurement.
{"formula": "Pd7SnAs2", "space_group": "I4/mmm", "property": "plasma frequency and Fermi velocity", "method": {"name": "r²SCAN", "program": "The DFT code and BoltzTraP2 26.3.1", "known_error": "In our tests on 28 metals, its plasma frequencies missed the measured ones by 13% in the median and were mostly too high, most of all in the magnets Fe and FeSn, at 1.7 and 2.6 times the measured."}, "notes": ["BoltzTraP2 interpolated the bands from 2044 irreducible k-points. The sums over the Fermi surface are at 300 K, without spin–orbit coupling. The plasma frequency is Drude's, unscreened. All electrons are taken to have one mean free path λ, which isn't calculated. Correlations that make electrons heavier are left out."], "values": {"plasma_frequency_eV": 4.08, "rms_fermi_velocity_1e5_m_per_s": 4.21, "resistivity_times_mean_free_path_1e-16_ohm_m2": 14.7, "lowest_plasma_frequency_eV": 3.56, "highest_plasma_frequency_eV": 4.31, "resistivity_times_mean_free_path_along_best_axis_1e-16_ohm_m2": 12.4, "resistivity_times_mean_free_path_along_worst_axis_1e-16_ohm_m2": 23.1}, "structure": {"cell": {"a": 4.057, "c": 19.985}, "sites": [["Pd", "2a", 0, 0, 0], ["Pd", "4d", 0, 0.5, 0.25], ["Pd", "8g", 0, 0.5, 0.1], ["Sn", "2b", 0, 0, 0.5], ["As", "4e", 0, 0, 0.1727]], "relaxed_in": "r²SCAN", "starting_structure": "a calculated one from the Alexandria database"}, "ground_state": {"method": "r²SCAN", "program": "dft", "energy_above_hull_meV_per_atom": 18, "magnetic_order": "none"}, "notes_on_the_results": {"notes": ["The plasma frequency is 4.31 eV in the ab plane and 3.56 along c, with a root mean square of 4.08. On their own k-mesh, these sums have 0.59 states per eV and atom at the Fermi level.", "The resistivity times λ is 12.4 × 10⁻¹⁶ Ω m² in the ab plane and 23.1 along c, with a harmonic mean of 14.7."]}, "run_times": {"this_property": ["r²SCAN single point with band energies (10 atoms, 256 k-points, bands at 60 k-points): 19 s on 4 vCPUs (AMD EPYC).", "r²SCAN single point with band energies, 9 runs (10 atoms, 256 k-points): from 9 s (bands at 157 k-points) to 31 s (bands at 1,022 k-points) on 16 vCPUs (AMD EPYC), summing to 3.3 min.", "BoltzTraP2, band interpolation and Boltzmann transport, 5 runs (10 atoms, 8 bands): from 5 s (60 irreducible k-points) to 29 s (2,044 irreducible k-points) on 4 vCPUs (Intel Xeon), summing to 58 s.", "Together these used 57 vCPU-minutes."]}}